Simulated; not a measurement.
{"what": "Modifying a surface, as before an etch: added Cl, on bare Pd(100)", "coverage": "1 Cl atom in the cell, which is 0.8 per nm², or 1/16 for each (1×1) cell of the unreconstructed face", "series": "The coverage changes, through 1, 4, 8, 12, 16 and 24 in the cell.", "method": "Plane-wave PAW DFT in our DFT code, with a smooth cutoff centred on 570 eV, a Γ-centred 3×3 mesh, a dipole correction, and Gaussian smearing of 0.2 eV, extrapolated to zero. Slabs and gases were relaxed in r²SCAN+rVV10. RPBE and rev-vdW-DF2 are single points on the r²SCAN+rVV10 structures and lattice, and of those only rev-vdW-DF2 has dispersion. The cell keeps the untreated lattice, so a modified layer can be strained. Energies have no zero-point, thermal or spin–orbit terms, and none is a barrier. Each slab's energy had a search for lower electronic states, spin-polarised ones included. Each gas is the lowest of a few shapes, in each functional's own lowest spin, which needn't be the measured ground state.", "starting_surface": "Pd₈₀, over 121.1 Å². The slab was cut from the bulk crystal, with 5 atomic layers. The lowest 2 are held at the bulk's places.", "search": "Basin hopping with short anneals, on the learned potentials PET-MAD-XS and PET-MAD-S (1.6), which have no spin, tried 6,997 structures, with the added atoms on the surface, in its bonds and beneath it. The lowest structures with other added elements were also tried here, first on a learned potential. The surface's own atoms could move, but none was added or lost. A structure didn't count if a molecule had come off, if two like added atoms had bonded, if one lay among the held atoms, or if it stood over 6 Å above the starting top. DFT calculated 1 of them and relaxed 1, with PET-MAD-S choosing the optimiser's steps. The lowest in this cell needn't be the real surface's form, nor one that it can reach.", "known_errors": "This kind's check against measurements passed for structures, and missed for energies and levels. In r²SCAN+rVV10, 25 bond lengths of adatoms on metals, Si and Ge were off by a mean 1.3% (0.03 Å), and the commonest site was right in all 30 layers, though for I on Ni(100) the lowest structure was a rebuilt one, and not the measured overlayer. It overbound H, O, Cl and I on metals by a mean 12% of the bond to the free atom (0.41 eV in 14 cases, against a mark of 8%), and by 28% in the four with a halogen. On those 14, rev-vdW-DF2 erred by 12% and RPBE by 5%. They take the lowest calculated coverage, which can be below the measured one. In r²SCAN+rVV10, eight changes of a work function, ionisation energy or electron affinity were off by a mean 38% (0.51 eV, against a mark of 25%), and 11 of 12 measured signs were right. The largest error was 87% (2.6 eV), for O on diamond, where the search found a rebuilt layer that the real surface needn't have. Against nine measured enthalpies of reactions among main-group gases, the bare electronic energies were off by a mean 2% (0.16 eV) in r²SCAN+rVV10, 8% in RPBE, 5% in rev-vdW-DF2 and 2% in HSE06. Against four of tungsten's fluorides, which also lack spin–orbit coupling, r²SCAN+rVV10 overbound by a mean 7% (0.9 eV). Removal energies haven't been checked against measurements, and aren't etch rates. They can jump by several eV between coverages, with how well the hole heals. Of about 1,600 whose remaining atoms another calculation also reached, a fifth were over 10% lower with the rest in its lowest known form. RPBE's removal energies can be far below the others'. In one test each on Si, TiN and HfO₂, relaxing the slabs in RPBE at its own volume raised them by 1, 5 and 19% (up to 0.65 eV), which closed under a fifth of that difference. A second search, twice as hard and from another seed, ended over 0.05 eV a cell above or below the first in 3 of 78 plain overlayers, and in 33 of 76 rebuilt layers. Those 33 differed by a median 3% of the mean reaction energy (0.04 eV), and four by over 10%. On the same structures and one k-point, VASP differed from our DFT code by a mean 0.7% in both 173 reaction energies (0.01 eV) and 100 removal energies (0.03 eV).", "doubts": ["Some of these results are doubtful; see the notes after them."], "lowest_structure_in_r²SCAN+rVV10": "The added atoms lie on the surface, and break none of its back bonds.", "reaction_energies_eV (negative is downhill)": [{"reaction": "1/2 Cl₂(g) → Cl(surface)", "mean_from_the_starting_surface": {"r²SCAN+rVV10": -2.41, "RPBE": -1.55, "rev-vdW-DF2": -2.09}, "methods_on_its_sign": "they agree"}, {"reaction": "Cl(g) → Cl(surface)", "mean_from_the_starting_surface": {"r²SCAN+rVV10": -3.72, "RPBE": -2.84, "rev-vdW-DF2": -3.5}, "methods_on_its_sign": "they agree"}, {"reaction": "HCl(g) → Cl(surface) + 1/2 H₂(g)", "mean_from_the_starting_surface": {"r²SCAN+rVV10": -1.45, "RPBE": -0.64, "rev-vdW-DF2": -1.23}, "methods_on_its_sign": "they agree"}], "taking_off_an_atom": {"about": "The energy to take one atom of the surface into the gas, alone or with ligands from within 5 Å. PET-MAD-S ranked up to 12 unlike atoms that have enough within that reach, mostly with only their own and the nearest others, and DFT relaxed what the easiest of those left behind. That had no further search, so each value is an upper bound on its reaction's energy in this cell. A lone atom was taken from a modified site. Bonds and moves are net changes, since a like atom can drop into the hole. Only these products were tried.", "from_this_surface": [{"leaves_as": "Pd(g)", "its_unpaired_electrons_in_r²SCAN+rVV10": 0, "energy_eV": {"r²SCAN+rVV10": 4.98, "RPBE": 3.38, "rev-vdW-DF2": 4.52}, "methods_on_the_sign": "they agree", "bonds_cut": {"Pd–Pd": 8, "Pd–Cl": 1}, "atoms_tried": 1, "largest_move_of_the_rest_Å": 0.15, "doubts": ["Some of these results are doubtful; see the notes after them."], "notes_on_the_results": {"doubts": ["It's magnetic in r²SCAN+rVV10 (28.2 μB over all atoms) but hardly or not at all in RPBE, so that may be r²SCAN's known excess of magnetism.", "In r²SCAN+rVV10 the program warned of: unconfirmed state.", "In RPBE the program warned of: unconfirmed state.", "In rev-vdW-DF2 the program warned of: unconfirmed state."]}}], "from_the_starting_surface": [{"leaves_as": "Pd(g)", "its_unpaired_electrons_in_r²SCAN+rVV10": 0, "energy_eV": {"r²SCAN+rVV10": 5.07, "RPBE": 3.61, "rev-vdW-DF2": 4.66}, "methods_on_the_sign": "they agree", "bonds_cut": {"Pd–Pd": 8}, "atoms_tried": 1, "largest_move_of_the_rest_Å": 0.07, "doubts": ["Some of these results are doubtful; see the notes after them."], "notes_on_the_results": {"doubts": ["It's magnetic in r²SCAN+rVV10 (28.3 μB over all atoms) but hardly or not at all in RPBE, so that may be r²SCAN's known excess of magnetism.", "In r²SCAN+rVV10 the program warned of: unconfirmed state.", "In RPBE the program warned of: unconfirmed state.", "In rev-vdW-DF2 the program warned of: unconfirmed state."]}}]}, "the_modified_layer": {"about": "All in r²SCAN+rVV10, as means over each group. For the surface's own atoms, two numbers are the values before and after the modification. Bonds are judged by distance. A back bond joins two of the starting surface's atoms, other than H and terminal groups, and counts as broken once it's 25% longer or another atom has gone into it. ICOHP (more negative for a stronger covalent bond, and not a bond energy) and the bond order ICOBI come from our DFT code's own, still provisional projection, and compare only between bonds of the same elements. Bader's charges are left out where their basins are in doubt. Löwdin's depend on the projection, and show only trends.", "added_atoms": [{"atoms": "1 Cl, bonded to 4 Pd", "height_over_those_Å": 1.53, "Bader_charge_e": -0.43, "Löwdin_charge_e": -0.28, "Cl–Pd": {"length_Å": 2.525, "ICOHP_eV": -1.29, "ICOBI": 0.19}}], "lowest_and_highest_added_atom_over_the_starting_top_Å": [1.56, 1.56], "mean_distance_to_the_nearest_like_added_atom_Å": {"Cl": 11.0}, "the_surface's_atoms": [{"atoms": "4 Pd, bonded to 1 Cl of the added atoms", "rise_Å": 0.02, "Bader_charge_e": [-0.03, 0.07], "change_of_Löwdin_charge_e": 0.09, "size_of_the_Hirshfeld_moment_μB": [0.28, 0.25], "back_bonds_an_atom": {"before": 8.0, "kept": 8.0}, "kept_back_bonds": {"to": "Pd", "length_Å": [2.745, 2.769], "ICOHP_eV": [-0.94, -0.86], "ICOBI": [0.176, 0.157]}}], "broken_back_bonds_in_the_cell": 0, "the_cell's_net_and_summed_absolute_moments_μB": {"before": [28.15, 28.3], "after": [28.11, 28.2]}}, "levels_eV": {"work_function_before_and_after": {"r²SCAN+rVV10": [5.14, 5.2], "RPBE": [4.9, 4.95], "rev-vdW-DF2": [5.39, 5.41]}, "its_change": {"r²SCAN+rVV10": 0.07, "RPBE": 0.05, "rev-vdW-DF2": 0.02}}, "other_structures": {"others_that_r²SCAN+rVV10_relaxed_to_within_0.01_to_0.2_eV_a_cell": 0}, "structure": {"about": "Relaxed in r²SCAN+rVV10, in Cartesian Å, and without its 32 deepest atoms.", "cell": [[11.004, 0.0, 0.0], [0.0, 11.004, 0.0], [0.0, 0.0, 27.0]], "added": ["Cl 5.50 11.00 11.32"], "others": ["Pd 4.08 9.59 9.78", "Pd 6.92 9.59 9.78", "Pd 6.92 1.42 9.78", "Pd 4.08 1.42 9.78", "Pd 9.63 6.87 9.76", "Pd 9.63 4.13 9.76", "Pd 1.37 6.87 9.76", "Pd 1.37 4.13 9.76", "Pd 9.65 9.63 9.76", "Pd 1.35 9.63 9.76", "Pd 1.35 1.37 9.76", "Pd 6.88 6.85 9.76", "Pd 6.88 4.15 9.76", "Pd 9.65 1.37 9.76", "Pd 4.13 6.85 9.76", "Pd 4.13 4.15 9.76", "Pd 8.24 8.26 7.85", "Pd 8.24 2.74 7.85", "Pd 2.76 8.26 7.85", "Pd 2.76 2.74 7.85", "Pd 0.00 5.50 7.83", "Pd 5.50 8.24 7.83", "Pd 8.26 0.00 7.83", "Pd 2.74 0.00 7.83", "Pd 5.50 2.76 7.83", "Pd 8.25 5.50 7.83", "Pd 0.00 8.25 7.83", "Pd 0.00 2.75 7.83", "Pd 2.75 5.50 7.83", "Pd 5.50 0.00 7.82", "Pd 5.50 5.50 7.81", "Pd 0.00 0.00 7.81", "Pd 9.63 4.13 5.89", "Pd 9.63 6.88 5.89", "Pd 1.37 4.13 5.89", "Pd 1.37 6.88 5.89", "Pd 4.13 9.63 5.89", "Pd 4.13 1.38 5.89", "Pd 6.88 9.63 5.89", "Pd 6.88 1.38 5.89", "Pd 6.88 6.88 5.89", "Pd 9.63 9.62 5.89", "Pd 4.12 4.12 5.89", "Pd 4.12 6.88 5.89", "Pd 6.88 4.12 5.89", "Pd 9.63 1.38 5.89", "Pd 1.38 9.62 5.89", "Pd 1.38 1.38 5.89"]}, "notes_on_the_results": {"doubts": ["It's magnetic in r²SCAN+rVV10 (28.2 μB over all atoms) but hardly or not at all in RPBE, so that may be r²SCAN's known excess of magnetism.", "In r²SCAN+rVV10 the program warned of: unconfirmed state.", "In RPBE the program warned of: unconfirmed state.", "In rev-vdW-DF2 the program warned of: unconfirmed state.", "Of the starting surface: It's magnetic in r²SCAN+rVV10 (28.3 μB over all atoms) but hardly or not at all in RPBE, so that may be r²SCAN's known excess of magnetism.", "Of the starting surface: In r²SCAN+rVV10 the program warned of: unconfirmed state.", "Of the starting surface: In RPBE the program warned of: unconfirmed state.", "Of the starting surface: In rev-vdW-DF2 the program warned of: unconfirmed state."]}, "run_times": ["r²SCAN+rVV10 relaxation of the starting surface in our DFT code, with other functionals' single points (80 atoms): 10,379 s on 16 vCPUs (Intel Xeon).", "r²SCAN+rVV10 relaxations of a gas in our DFT code, with other functionals' single points, 5 runs (1 to 2 atoms): 29 to 291 s each on 8 vCPUs (AMD EPYC).", "relaxations with the treatment undone, on the learned potential PET-MAD-S (1.6): 25 s on 32 vCPUs (Intel Xeon 6975P-C).", "r²SCAN+rVV10 relaxations of the surfaces that products leave behind, in our DFT code, with other functionals' single points, 2 runs (79 to 80 atoms): 2,116 to 2,708 s each on 32 vCPUs (AMD EPYC, AMD EPYC 9755).", "basin hopping on the learned potentials PET-MAD-XS and PET-MAD-S (1.6), 2 runs (81 atoms): 655 to 1,010 s each on 16 vCPUs (AMD EPYC, Intel Xeon).", "r²SCAN+rVV10 relaxations of a coverage's candidates in our DFT code, with other functionals' single points (81 atoms): 1,926 s on 32 vCPUs (AMD EPYC).", "relaxations with a learned potential, and not DFT, 2 runs (81 atoms): 1 s each on one shared H100."]}